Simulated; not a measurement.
{"formula": "AgZnInSe3", "space_group": "Cm", "property": "point defect", "of": {"defect": "Li on Zn's site"}, "method": {"name": "HSE06 supercell at one k-point, with the atoms held where r²SCAN+rVV10 left them after a search in PBEsol, and corrected for its size", "program": "VASP 6.6.1, with our DFT code for the band gap and the permittivities, and pydefect 0.10.1 for the correction", "known_error": "Only two deep acceptors' levels were checked, which were 0.06 and 0.13 eV deeper than measured."}, "notes": ["Charges from +1 to −1 were calculated, in a supercell of 48 atoms whose images lie 10.2 Å apart. There, at one mean-value k-point, away from Γ, VASP relaxed eight defect structures with PBEsol, and then, with r²SCAN+rVV10, the best at each charge that the defect held. A relaxation stops, often at its first step in the second functional, once it is predicted to gain under 4 meV more in the first or 8 meV in the second, and that gain is counted. One that runs out of steps may have up to 50 meV left. The size correction (after Kumagai and Oba) uses a static permittivity of 9.7 to 10.5 by axis, from our DFT code's perturbation theory with r²SCAN. That functional gives this crystal a direct gap of only 0.42 eV, so the permittivity is a rough one, from a coarse k-mesh that avoids the points of high symmetry.", "Only the nearest neighbours are listed, so longer bonds may be left out.", "The remaining notes are on the crystal's structure and ground state.", "r²SCAN+rVV10 puts Cu's and Ag's filled d levels too high, so such a compound's gap is typically 0.6 to 1.1 eV too narrow, and can close."], "caution": "Some of these results are doubtful; see the notes after them.", "values": {"host_band_gap_eV": 0.95, "stable_charges": [0, -1], "further_charges_may_be_stable": true, "transition_levels": [{"charges": "0/-1", "above_valence_band_eV": null, "below_conduction_band_eV": null}]}, "structure": {"cell": {"a": 13.861, "b": 4.132, "c": 5.985, "beta": 115.6}, "sites": [["Ag", "2a", 0, 0, 0], ["Zn", "2a", 0.3405, 0, 0.3465], ["In", "2a", 0.6696, 0, 0.6629], ["Se", "2a", 0.1792, 0, 0.9424], ["Se", "2a", 0.496, 0, 0.2661], ["Se", "2a", 0.8344, 0, 0.5642]], "relaxed_in": "r²SCAN+rVV10", "starting_structure": "a calculated one, made by putting other elements into a structure from the Materials Project or the Crystallography Open Database and relaxing it with the learned potential PET-OMat"}, "ground_state": {"method": "r²SCAN+rVV10", "program": "our DFT code", "energy_above_hull_meV_per_atom": 18, "magnetic_order": "none"}, "notes_on_the_results": {"notes": ["VASP then ran HSE06 on two of the defect's structures and on the perfect cell, with the atoms held. Those are the states that were stable in r²SCAN or might become so, and the hybrid hasn't tested any other charge. The valence-band top is the perfect cell's highest level, moved by r²SCAN's step from its k-point to the true top, and the gap of 1.0 eV is HSE06's by our DFT code.", "As the Fermi level rises through the gap, the defect's charge goes from 0 to −1. (0/−1) isn't settled: at a charge of 0, the search for a trapped hole found only one that has at most a quarter of its orbital on any one atom, and whose depth this method can't give. It isn't known whether the defect can turn positive.", "Counting from the valence-band top, the study from r²SCAN+rVV10's energies, in the same gap, has (0/−1) not settled.", "At a charge of −1, it has 4 Se at 2.44 to 2.52 Å, where Zn had 4 Se at 2.40 to 2.48 Å.", "These further numbers aren't settled. By HSE06's own states, at 0 and −1, (0/−1) lies 0.01 eV inside the valence band."]}, "run_times": {"this_property": ["Our DFT code, r²SCAN single point, 2 runs (6 atoms): 14 s (64 k-points) and 22 s (243 k-points) on 4 vCPUs (AMD EPYC).", "Our DFT code, r²SCAN single point with band energies (6 atoms, 144 k-points, bands at 283 k-points): 15 s on 16 vCPUs (AMD EPYC).", "Our DFT code, r²SCAN single point with band energies, 2 runs (6 atoms): 9 s (135 k-points, bands at 4 k-points) and 14 s (144 k-points, bands at 10 k-points) on 4 vCPUs (AMD EPYC).", "Our DFT code, HSE06 single point with band energies (6 atoms, 135 k-points, bands at 1 k-point): 85 s on 16 vCPUs (AMD EPYC).", "Our DFT code, HSE06 single point (6 atoms, 135 k-points): 72 s on 16 vCPUs (AMD EPYC).", "Our DFT code, r²SCAN DFPT permittivity and Born charges with their ground state (6 atoms, 48 k-points): 2.8 min on 4 vCPUs (AMD EPYC).", "Our DFT code, r²SCAN DFPT Γ-point phonons with their ground state (6 atoms, 48 k-points): 4.2 min on 16 vCPUs (AMD EPYC).", "pydefect, finite-size charge corrections, 16 runs: 2 to 4 s each on 4 vCPUs, summing to 43 s.", "Its runs, timed or not, include those on the perfect crystal, and the semilocal search for the defect's structures."]}}